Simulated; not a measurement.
{"formula": "CaVP2O7", "space_group": "P2_1/c", "property": "magnetic ground state among collinear orders", "method": {"name": "r²SCAN+U (U = 1 eV on V)", "program": "dft", "known_error": "On oxides and halides with a U in our tests, it told rightly whether a magnet has a net moment or is an antiferromagnet in 158 of 184, missed measured ordered moments by 0.3 μB on average, and gave an order to 10 of 11 that really have none. Its competing phases and elements may have used any of our builds. Put on one zero, their energies agreed within 0.13 meV per atom in nine of ten, but about one magnetic run in fifty ended in another state."}, "notes": ["The moments are spins alone, and a site's is that within a sphere whose radius is about 0.4 of its atom's shortest bond.", "In our tests on oxides, the gap in r²SCAN with a U missed measured ones by 0.5 eV on average, and was about as often too wide as too narrow."], "caution": "Some of these results are doubtful; see the notes after them.", "structure": {"cell": {"a": 7.365, "b": 8.755, "c": 9.121, "beta": 116.64}, "sites": [["Ca", "4e", 0.2371, 0.0512, 0.3852], ["V", "4e", 0.2641, 0.0689, 0.8799], ["P", "4e", 0.0333, 0.7497, 0.9695], ["P", "4e", 0.4617, 0.732, 0.2692], ["O", "4e", 0.0219, 0.1069, 0.6381], ["O", "4e", 0.0552, 0.607, 0.3859], ["O", "4e", 0.1042, 0.2326, 0.9481], ["O", "4e", 0.2515, 0.6996, 0.1104], ["O", "4e", 0.3851, 0.2416, 0.2996], ["O", "4e", 0.4525, 0.6231, 0.8568], ["O", "4e", 0.4881, 0.589, 0.3731]], "relaxed_in": "r²SCAN+U (U = 1 eV on V)", "starting_structure": "a calculated one from the Materials Project"}, "values": {"magnetic_order": "antiferromagnetic", "kind_of_order_is_decided_in_this_method": true, "net_moment_μB_per_formula_unit": 0.0, "site_moments_μB": {"V": [2.27, -2.27]}, "list_of_orders": [{"order": "spins opposed in all of the V–V pairs at 3.39 Å, none at 5.39 Å and none at 5.56 Å", "energy_meV_per_magnetic_atom": -3.5}, {"order": "the ground state's order (spins opposed in all of the V–V pairs at 3.39 Å, all at 5.39 Å and none at 5.56 Å)", "energy_meV_per_magnetic_atom": -3.4}, {"order": "spins opposed in all of the V–V pairs at 3.39 Å, none at 5.39 Å and half at 5.56 Å", "energy_meV_per_magnetic_atom": -3.4}, {"order": "spins opposed in all of the V–V pairs at 3.39 Å, all at 5.39 Å and half at 5.56 Å", "energy_meV_per_magnetic_atom": -3.4}, {"order": "parallel spins", "energy_meV_per_magnetic_atom": 0}]}, "ground_state": {"method": "r²SCAN+U", "program": "dft", "energy_above_hull_meV_per_atom": 22}, "notes_on_the_results": {"notes": ["By their coarse meshes of k-points, the list's energies can be several meV off.", "Another structure of this formula, one from the Materials Project in space group P-1, lies 22 meV per atom below the crystal.", "Spins are opposed in all of the V–V pairs at 3.39 Å. The spins form alternating (100) layers, 3.1 to 3.5 Å apart.", "This is the lowest state found from 14 collinear starts. The list's distances and energies, per V, are from rougher runs with fewer k-points, on the structure relaxed from parallel spins. With the full k-points, and relaxed only where that promised a gain, this state lies 3.4 meV per V below parallel spins. Relaxing this order promised next to no gain, so its structure is the one to which the parallel start relaxed. The order that is lowest in the list has no final run to set against this one, so the pattern of the opposed spins is in doubt. The list leaves out further states, from −3.3 up."]}}